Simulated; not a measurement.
{"material": "amorphous SiO₂/largely crystalline HfO₂ with an oxide layer of 75% Sr and 25% Y", "family": "dipole layers between amorphous silica and largely crystalline hafnia", "design": {"dopant": "Y", "codopant": "Sr", "share": 75}, "added_cations_1e14_per_cm2": {"Sr": 5.44, "Y": 1.81}, "method": "Learned potentials made this structure. NEP89 quenched the two films, and PET-MAD relaxed them, and then, with every mass set to 25 u, melted the middle of the stack at 5000 K, held it at 3200 K for 4.5 ps, cooled it to 1400 K in 9 ps and then to 100 K, and relaxed it. r²SCAN at 500 eV (PAW, Γ point, dipole correction) then relaxed it for up to 12 steps, towards 0.12 eV/Å. Atoms tagged 0 stayed where the potentials put them, and those tagged 2 moved as one body. The undoped stacks' and crystalline oxides' values were calculated beforehand in the DFT code, with the same PAW files. A threshold shift is the vacuum step of a blank, which is the same stack with a layer of HfO₂, less this stack's.", "check_against_measurements": "This method missed its check: for six elements, differences between mean shifts were 0.32 V off, where 0.25 was allowed and predicting no change gives 0.44. That supports a large change's direction, and not its size. The other quantities are unchecked. Measured with Sr alone, in other stacks: the most negative of five caps of unknown dose (Kirsch et al., Applied Physics Letters, 2008), whose shifts were 0.25 to 0.6 V in size (Sivasubramani et al., VLSI Symposium 2007). Measured with Y alone, in other stacks: −0.14 V for 0.1 nm of its oxide, and −0.22 V for 0.7 nm (Zheng et al., IEEE Transactions on Electron Devices, 2022).", "limits": "There is no silicon channel, gate metal or fixed charge, and the layer was put at the interface by hand. The potentials have no explicit long-range electrostatics. PET-MAD's energies favour large dipoles more than r²SCAN's do, so it probably exaggerates differences between layers. The slab's free faces can set its gap. The melt's height is fixed by an assumed volume for each oxide, which the added thickness mostly repeats.", "note": "This is one small glass. Its step scatters from glass to glass by 0.6 to 1.2 V, depending on the layer, so only the mean of many is a prediction. A state's shares are as the DFT code divides it among the atoms, and another division would give other shares.", "zero_of_the_shifts": "The blank only adds HfO₂ to HfO₂, which should shift nothing, yet its vacuum step lies 0.26 ± 0.05 V from that of the stack with no layer, for an unknown cause. So the zero of these shifts is unsure by about that much, and those from the blank were mostly more negative than the measured ones.", "threshold_shift_of_all_cells_V": {"mean": -1.021, "standard_error": 0.069, "cells": 126, "mean_from_the_stack_with_no_layer": -0.76}, "r2SCAN": {"vacuum_step_hafnia_less_silica_eV": -1.318, "slab_gap_eV": 3.662, "highest_filled_state_shares": {"O": 0.94, "Si": 0.04, "Hf": 0.0, "Sr": 0.01, "Y": 0.01}, "lowest_empty_state_shares": {"O": 0.4, "Si": 0.0, "Hf": 0.6, "Sr": 0.0, "Y": 0.0}, "threshold_shift_V": -0.065, "largest_force_left_eV_per_angstrom": 0.089, "dopants": {"Sr": {"effective_coordination_number": 5.61, "oxygen_bond_angstrom": 2.56, "share_of_its_oxygens_on_Si": 0.39, "share_of_its_oxygens_on_Hf": 0.71}, "Y": {"effective_coordination_number": 5.18, "oxygen_bond_angstrom": 2.242, "share_of_its_oxygens_on_Si": 0.17, "share_of_its_oxygens_on_Hf": 0.83}}, "Si_O_Si_bridges": 43, "oxygens_on_one_Si": 10, "O_O_bonds": 0}, "structure_from_the_learned_potentials": {"cell_angstrom": [10.5, 10.5, 29.0], "elements": "O O O O O O O O Si O Si O O O Si O Si O O Si O Si O O Si Si Si O O O Si O O O Si O Si O O O Si O O O O O O O O Si Si Si Si O Si O O O O Si O O Si O Si O Si O O O Si Si Hf O O Hf Hf O O O O Hf O O O O O Hf O Hf O O O O Hf O O Hf O Hf O Hf O O O O O O Hf O O O O Hf Hf Hf O Hf O O Hf O O O Hf O Hf O O O Hf Hf O O Hf O Hf O O O Hf O Hf O O Sr Y Sr O O O Sr Sr O O O O Y O Sr Sr", "tags": "00101010110110110010100000011110010101010110100010100010111100111010101121212222121221211112112121121212221122221211212211212212212211211112121111111111111111111", "positions_angstrom": [[5.346, 7.885, 5.532], [6.791, 5.822, 5.933], [10.187, 0.6, 14.968], [0.037, 2.566, 6.748], [5.567, 4.575, 14.094], [3.437, 4.273, 8.167], [8.288, 4.658, 13.571], [1.665, 0.792, 5.78], [6.16, 0.052, 11.66], [6.001, 1.194, 12.791], [1.586, 2.216, 6.542], [7.629, 5.781, 9.964], [8.587, 8.612, 14.035], [2.336, 8.826, 7.279], [8.309, 10.269, 9.314], [1.75, 3.488, 10.008], [7.77, 0.373, 6.381], [4.191, 5.452, 5.909], [7.424, 3.412, 11.344], [1.474, 7.513, 7.755], [3.332, 9.339, 13.569], [8.383, 5.905, 6.202], [7.542, 0.557, 7.976], [5.347, 9.317, 7.729], [9.937, 8.491, 5.992], [5.214, 8.133, 8.843], [2.143, 9.734, 5.918], [10.089, 3.508, 11.799], [6.202, 7.927, 10.08], [3.779, 8.408, 9.576], [0.686, 10.405, 10.879], [5.153, 6.782, 7.928], [8.458, 3.424, 8.068], [1.164, 5.482, 11.715], [2.932, 2.97, 8.982], [4.665, 10.487, 10.976], [5.375, 6.476, 6.331], [8.378, 7.695, 11.552], [8.534, 5.994, 7.827], [3.261, 7.108, 11.73], [9.028, 3.075, 6.57], [8.806, 2.062, 13.318], [10.001, 4.78, 9.59], [8.937, 9.77, 6.082], [1.348, 8.92, 11.096], [9.098, 7.178, 5.456], [3.725, 9.862, 5.476], [1.899, 6.135, 6.975], [9.88, 0.09, 9.856], [8.52, 4.809, 8.938], [7.746, 7.425, 10.081], [2.922, 4.879, 6.736], [5.168, 9.394, 6.1], [10.449, 7.977, 7.447], [10.342, 1.505, 13.639], [0.84, 8.941, 5.213], [8.353, 8.626, 9.11], [2.023, 0.703, 10.368], [0.291, 0.479, 12.388], [0.569, 4.391, 10.755], [6.382, 10.398, 5.667], [2.355, 1.893, 7.929], [2.539, 7.844, 10.505], [4.068, 2.285, 9.916], [8.575, 3.444, 12.402], [8.192, 1.866, 5.873], [3.476, 1.11, 10.942], [2.261, 3.598, 5.944], [1.648, 7.137, 9.317], [8.988, 4.465, 5.718], [7.596, 8.081, 12.92], [6.939, 5.409, 14.226], [4.043, 2.323, 23.362], [3.083, 5.868, 18.16], [2.754, 4.076, 23.732], [6.285, 7.225, 17.041], [1.377, 4.075, 22.262], [0.255, 9.325, 21.965], [8.035, 5.818, 21.771], [8.029, 9.32, 21.77], [5.88, 2.182, 17.684], [4.039, 9.323, 23.362], [6.215, 9.188, 17.762], [5.508, 5.824, 21.964], [5.194, 7.573, 23.783], [8.898, 4.096, 18.747], [2.781, 9.323, 21.779], [5.65, 2.332, 19.573], [4.077, 3.659, 19.656], [0.258, 4.73, 18.609], [6.668, 4.064, 20.185], [7.999, 7.572, 23.723], [4.089, 0.798, 19.533], [6.615, 6.815, 13.355], [1.376, 7.576, 22.263], [9.838, 6.292, 19.614], [2.748, 0.573, 23.733], [2.89, 9.338, 19.664], [4.539, 7.162, 16.036], [4.045, 5.823, 23.36], [1.469, 0.628, 20.084], [6.628, 4.075, 22.257], [5.837, 5.862, 18.424], [10.44, 7.576, 23.787], [5.195, 4.074, 23.784], [2.751, 7.576, 23.735], [1.279, 8.15, 19.696], [3.117, 2.17, 17.539], [9.288, 9.323, 23.354], [2.785, 5.827, 21.778], [0.257, 2.326, 21.966], [5.504, 9.326, 21.967], [6.888, 7.499, 20.234], [9.29, 2.324, 23.355], [2.454, 2.311, 19.431], [1.628, 2.38, 16.094], [5.191, 0.575, 23.786], [4.118, 0.537, 13.907], [7.998, 0.576, 23.719], [10.438, 0.574, 23.783], [4.172, 5.844, 19.753], [9.2, 9.691, 18.906], [8.001, 4.077, 23.732], [3.189, 9.095, 17.688], [6.621, 0.575, 22.254], [8.032, 2.332, 21.771], [10.226, 7.956, 18.359], [0.26, 5.826, 21.97], [10.442, 4.073, 23.785], [6.861, 0.649, 20.079], [1.374, 0.575, 22.261], [9.289, 5.822, 23.357], [1.368, 3.977, 20.131], [7.166, 5.925, 15.741], [6.624, 7.575, 22.253], [8.157, 7.33, 18.039], [7.877, 5.719, 19.556], [6.433, 9.213, 12.589], [0.676, 2.723, 17.944], [2.783, 2.321, 21.78], [2.407, 7.312, 16.798], [5.505, 2.326, 21.966], [7.364, 9.259, 19.411], [0.619, 6.18, 17.305], [2.881, 0.969, 15.36], [4.563, 4.195, 16.626], [4.041, 7.369, 13.704], [7.692, 0.32, 14.736], [2.329, 4.097, 15.725], [4.082, 7.768, 20.022], [0.816, 2.68, 14.124], [5.198, 3.59, 11.895], [0.688, 9.007, 14.292], [3.394, 1.799, 12.394], [5.459, 0.138, 15.293], [0.754, 8.597, 16.778], [2.147, 7.036, 14.817], [4.476, 0.379, 17.171], [7.331, 0.18, 10.557], [9.44, 1.661, 19.642], [0.802, 5.083, 13.985]]}, "structure_after_r2SCAN": {"cell_angstrom": [10.5, 10.5, 29.0], "elements": "O O O O O O O O Si O Si O O O Si O Si O O Si O Si O O Si Si Si O O O Si O O O Si O Si O O O Si O O O O O O O O Si Si Si Si O Si O O O O Si O O Si O Si O Si O O O Si Si Hf O O Hf Hf O O O O Hf O O O O O Hf O Hf O O O O Hf O O Hf O Hf O Hf O O O O O O Hf O O O O Hf Hf Hf O Hf O O Hf O O O Hf O Hf O O O Hf Hf O O Hf O Hf O O O Hf O Hf O O Sr Y Sr O O O Sr Sr O O O O Y O Sr Sr", "tags": "00101010110110110010100000011110010101010110100010100010111100111010101121212222121221211112112121121212221122221211212211212212212211211112121111111111111111111", "positions_angstrom": [[5.346, 7.885, 5.532], [6.791, 5.822, 5.933], [10.452, 0.511, 14.817], [0.037, 2.566, 6.748], [5.665, 4.585, 13.829], [3.437, 4.273, 8.167], [8.399, 4.499, 13.345], [1.665, 0.792, 5.78], [6.374, 0.043, 11.553], [6.146, 1.15, 12.701], [1.586, 2.216, 6.542], [7.617, 5.759, 9.954], [8.742, 8.592, 13.921], [2.336, 8.826, 7.279], [8.422, 10.224, 9.22], [1.804, 3.49, 10.039], [7.77, 0.373, 6.381], [4.191, 5.452, 5.909], [7.48, 3.25, 11.177], [1.474, 7.513, 7.755], [3.491, 9.029, 13.225], [8.383, 5.905, 6.202], [7.542, 0.557, 7.976], [5.347, 9.317, 7.729], [9.937, 8.491, 5.992], [5.214, 8.133, 8.843], [2.143, 9.734, 5.918], [10.124, 3.229, 11.575], [6.238, 7.918, 10.048], [3.787, 8.39, 9.587], [0.81, 10.271, 10.739], [5.153, 6.782, 7.928], [8.458, 3.424, 8.068], [0.957, 5.428, 11.773], [2.932, 2.97, 8.982], [4.909, 10.463, 10.793], [5.375, 6.476, 6.331], [8.519, 7.722, 11.406], [8.534, 5.994, 7.827], [3.323, 6.774, 11.547], [9.028, 3.075, 6.57], [8.89, 1.9, 13.222], [10.02, 4.781, 9.551], [8.937, 9.77, 6.082], [1.435, 8.79, 11.102], [9.098, 7.178, 5.456], [3.725, 9.862, 5.476], [1.899, 6.135, 6.975], [10.042, -0.059, 9.671], [8.52, 4.809, 8.938], [7.78, 7.412, 9.992], [2.922, 4.879, 6.736], [5.168, 9.394, 6.1], [10.449, 7.977, 7.447], [10.463, 1.396, 13.451], [0.84, 8.941, 5.213], [8.337, 8.597, 8.971], [2.173, 0.512, 10.216], [0.379, 0.369, 12.212], [0.544, 4.325, 10.735], [6.382, 10.398, 5.667], [2.355, 1.893, 7.929], [2.587, 7.702, 10.472], [4.111, 2.23, 9.811], [8.64, 3.239, 12.23], [8.192, 1.866, 5.873], [3.613, 0.974, 10.782], [2.261, 3.598, 5.944], [1.653, 7.077, 9.289], [8.988, 4.465, 5.718], [7.756, 8.08, 12.793], [7.099, 5.316, 13.971], [4.337, 1.969, 22.987], [3.195, 5.51, 17.906], [3.048, 3.722, 23.357], [6.467, 6.965, 16.797], [1.672, 3.721, 21.887], [0.549, 8.971, 21.59], [8.329, 5.464, 21.396], [8.324, 8.966, 21.396], [6.206, 1.813, 17.294], [4.334, 8.969, 22.987], [6.444, 8.922, 17.478], [5.802, 5.47, 21.589], [5.488, 7.219, 23.408], [9.202, 3.806, 18.309], [3.075, 8.969, 21.404], [5.946, 1.988, 19.19], [4.379, 3.321, 19.306], [0.566, 4.45, 18.228], [7.005, 3.681, 19.801], [8.293, 7.218, 23.348], [4.363, 0.476, 19.168], [6.818, 6.769, 13.186], [1.671, 7.222, 21.889], [10.112, 5.971, 19.239], [3.043, 0.219, 23.358], [3.149, 9.032, 19.302], [4.712, 6.797, 15.82], [4.339, 5.469, 22.985], [1.756, 0.288, 19.714], [6.923, 3.721, 21.882], [6.042, 5.537, 18.124], [10.734, 7.222, 23.412], [5.49, 3.72, 23.409], [3.045, 7.222, 23.36], [1.551, 7.821, 19.285], [3.391, 1.886, 17.193], [9.582, 8.969, 22.98], [3.079, 5.473, 21.403], [0.552, 1.972, 21.591], [5.798, 8.972, 21.592], [7.158, 7.155, 19.871], [9.584, 1.97, 22.98], [2.741, 1.995, 19.08], [1.855, 2.09, 15.762], [5.485, 0.221, 23.411], [4.338, 0.182, 13.62], [8.292, 0.222, 23.344], [10.732, 0.22, 23.408], [4.368, 5.513, 19.447], [9.462, 9.408, 18.54], [8.295, 3.723, 23.357], [3.434, 8.806, 17.337], [6.915, 0.221, 21.879], [8.326, 1.978, 21.396], [10.445, 7.667, 17.998], [0.555, 5.472, 21.596], [10.737, 3.719, 23.41], [7.138, 0.317, 19.72], [1.669, 0.221, 21.887], [9.584, 5.468, 22.982], [1.649, 3.651, 19.772], [7.4, 5.725, 15.497], [6.918, 7.221, 21.878], [8.386, 7.057, 17.714], [8.155, 5.37, 19.183], [6.579, 9.177, 12.44], [0.941, 2.417, 17.603], [3.077, 1.967, 21.405], [2.626, 7.019, 16.523], [5.8, 1.972, 21.591], [7.646, 8.928, 19.089], [0.79, 5.876, 16.851], [3.106, 0.664, 15.045], [4.768, 3.949, 16.339], [4.217, 7.055, 13.473], [7.906, 0.236, 14.854], [2.558, 3.831, 15.464], [4.34, 7.443, 19.645], [0.948, 2.584, 13.875], [5.256, 3.447, 11.752], [0.936, 8.869, 14.016], [3.513, 1.578, 12.263], [5.652, -0.348, 14.986], [0.99, 8.339, 16.471], [2.347, 6.822, 14.564], [4.702, 0.064, 16.837], [7.596, 0.19, 10.534], [9.727, 1.373, 19.257], [0.798, 4.995, 14.065]]}, "run_times": ["melt and quench of 2 cells with the learned potential PET-MAD, 64 runs (161 atoms): 2,506 to 7,075 s each on 4 vCPUs (AMD EPYC, Intel Xeon).", "r²SCAN relaxation, 128 runs (161 atoms): 135 to 1,122 s each on 16 vCPUs (AMD EPYC, Intel Xeon).", "HSE06 single point, 4 runs (161 atoms): 545 to 1,214 s each on 16 vCPUs (AMD EPYC, Intel Xeon)."]}